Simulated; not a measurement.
{"formula": "RbPuVCl6", "space_group": "P-31c", "property": "a calculation that gave no result", "of": {"calculation": "an absorption spectrum", "settings": {"gap": "HSE06", "wavelength": 589, "thickness": 500}}, "method": {"name": "an absorption spectrum, for the crystal as relaxed in r²SCAN+U+rVV10 (U = 1 eV on V)", "program": "dft"}, "notes": ["The remaining notes are on the crystal's structure and ground state.", "A partly filled 5f shell has several states in r²SCAN, and a calculation can end in one that is up to 0.1 eV per atom above the lowest, with another gap and another ranking of the magnetic orders.", "r²SCAN puts the filled 5f levels of plutonium too high and the empty ones too low, so the real gap may be much wider than r²SCAN's, as it was by 1.5 to 2 eV in our tests of three dioxides.", "With spin–orbit coupling a gap in r²SCAN+U+rVV10 is usually too narrow, so it needn't be nearer the real one than the gap without.", "r²SCAN+U+rVV10 can choose the wrong magnetic order, or give one to a crystal that really has none."], "caution": "The crystal's structure or ground state is in some doubt; see the notes after the results.", "structure": {"cell": {"a": 6.757, "c": 14.229}, "sites": [["Rb", "2b", 0, 0, 0], ["Pu", "2c", "1/3", "2/3", 0.25], ["V", "2d", "2/3", "1/3", 0.25], ["Cl", "12i", 0.025, 0.3765, 0.6464]], "relaxed_in": "r²SCAN+U+rVV10 (U = 1 eV on V)", "starting_structure": "a calculated one from the Alexandria database"}, "ground_state": {"method": "r²SCAN+U+rVV10", "program": "dft", "energy_above_hull_meV_per_atom": 62, "magnetic_order": "antiferromagnetic", "kind_of_order_is_decided_in_this_method": false}, "notes_on_the_results": {"notes": ["The electrons settled in another state when the spectrum was calculated.", "The remaining notes are on the crystal's structure and ground state.", "The ground state's moments on plutonium are the spins alone, without the orbital moments that spin–orbit coupling brings. The real moments on plutonium, and their order, may be quite different, or they may vanish.", "The magnetic order is undecided, since the lowest states are too close to rank with confidence.", "A distortion to a lower symmetry strains the crystal by up to 0.4% and shifts atoms by up to 0.03 Å, which is averaged out in the structure that is given."]}, "run_times": {"this_calculation": ["HSE06 single point with band energies, 2 runs (18 atoms, 18 k-points, bands at 4 k-points, spin-polarised): 10 to 12 min each on 32 vCPUs (Intel Xeon).", "PBEsol+U single point, 2 runs (18 atoms, 9 k-points, spin-polarised): 32 to 90 s each on 4 vCPUs (Intel Xeon).", "PBEsol+U search for the lowest filling of the orbitals (18 atoms, 9 k-points, spin-polarised, light settings): 2.0 min on 4 vCPUs (Intel Xeon).", "r²SCAN+U+rVV10 single point with independent-particle optics (18 atoms, 75 k-points, 132 empty bands, k·p interpolation between the k-points, spin-polarised): 33 min on 16 vCPUs (Intel Xeon).", "Together these used 21 vCPU-hours."]}}